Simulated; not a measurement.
{"formula": "AgIr3O9", "space_group": "P2_1/m", "property": "Mössbauer parameters", "of": {"nucleus": "193Ir"}, "method": {"name": "r²SCAN", "program": "dft", "known_error": "These runs use the DFT code's usual PAW data, as the ground state did."}, "notes": ["The hyperfine field rests on the calculated magnetic order, leaves out its orbital and dipolar parts, which can be as large, and isn't given as a value. It has hardly been tested at this nucleus, and may be several times off.", "Spin–orbit coupling is left out, which can move the gradients at and beside Ir. In our tests it moved some heavy elements' by next to nothing, and Bi's in Bi₂Se₃ by over half.", "The gradients are those of the magnetic state, whose order, uneven filling of the orbitals or slight distortion can give a site a gradient or an asymmetry that the structure's symmetry forbids.", "The gradient at Ir depends on how its open d shell is filled, which spin–orbit coupling, left out here, can change. In our tests on four salts of Fe with nearly degenerate d orbitals, the splittings were mostly 1.6 to 3 times too large.", "Where the asymmetry is near 1, the signs and Vzz's axis say little.", "The remaining notes are on the crystal's structure and ground state.", "Without a U, r²SCAN can turn an insulating oxide or halide with moments into a metal.", "The magnetic orders were compared without spin–orbit coupling, which is strong on Ir, and can change which is lowest.", "r²SCAN can give a metal moments that are too large, or that the real one lacks, and can choose the wrong order."], "values": {"sites": {"Ir1": {"isomer_shift_mm_per_s": 0.13, "quadrupole_splitting_mm_per_s": 2.94, "Vzz_1e21_V_per_m2": 19.0, "asymmetry": 0.13, "Vzz_axis": "at 57° to its shortest bond (to O)", "contact_hyperfine_field_T": null}, "Ir2": {"isomer_shift_mm_per_s": 0.12, "quadrupole_splitting_mm_per_s": 1.64, "Vzz_1e21_V_per_m2": 9.47, "asymmetry": 0.89, "Vzz_axis": "at 40° to its shortest bond (to O)", "contact_hyperfine_field_T": null}}, "mean_isomer_shift_mm_per_s": 0.12}, "structure": {"cell": {"a": 5.209, "b": 7.216, "c": 7.979, "beta": 92.69}, "sites": [["Ag", "2e", 0.0182, 0.25, 0.4672], ["Ir", "2a", 0, 0, 0], ["Ir", "4f", 0.4722, 0.0004, 0.6945], ["O", "2e", 0.1248, 0.25, 0.9829], ["O", "2e", 0.3465, 0.25, 0.6794], ["O", "2e", 0.3975, 0.25, 0.3047], ["O", "4f", 0.1624, 0.5675, 0.7952], ["O", "4f", 0.2717, 0.5382, 0.4785], ["O", "4f", 0.3173, 0.5597, 0.1162]], "relaxed_in": "r²SCAN", "starting_structure": "a calculated one from the Alexandria database"}, "ground_state": {"method": "r²SCAN", "program": "dft", "energy_above_hull_meV_per_atom": 95, "magnetic_order": "antiferromagnetic"}, "notes_on_the_results": {"notes": ["The parameters are for atoms at rest. Velocities are for the γ ray of 73 keV. The splitting has the sign of eQVzz, for the ground level's tabulated quadrupole moment Q of +751 mb (Stone, IAEA, INDC(NDS)-0833, 2021). A site's number counts its element's sites in the structure's order.", "At Ir1 the calculation gives a contact hyperfine field of zero.", "At Ir2 the calculation gives a contact hyperfine field of size 41.3 T.", "By Löwdin's projections in the DFT code, Ir1's d orbitals hold 6.69 electrons, and dxy + dx²−y² − (dxz + dyz)/2 − dz² is +0.14, with z along the axis of Vzz; Ir2's d orbitals hold 6.72 electrons, and dxy + dx²−y² − (dxz + dyz)/2 − dz² is +0.08, with z along the axis of Vzz. These counts move charge from anions to cations, so they compare only between sites with like neighbours, and to about 0.03 electron. A positive imbalance makes Vzz more positive, but uneven p orbitals, which aren't counted, often outweigh it.", "The isomer shift is against Ir metal, from the density at the nucleus by a straight line that is fitted to the measured shifts of 7 sites. So few sites make the known error itself unsure, and five of them are complex ions, which we calculated in salts of our own choice."]}, "run_times": {"this_property": ["r²SCAN single point with electric field gradients (26 atoms, 350 k-points, spin-polarised): 2.9 min on 16 vCPUs (Intel Xeon).", "r²SCAN single point with electric field gradients on a coarser k-mesh as a check (26 atoms, 200 k-points, spin-polarised): 96 s on 16 vCPUs (Intel Xeon).", "r²SCAN single point (26 atoms, 320 k-points, spin-polarised): 7.4 min on 16 vCPUs (Intel Xeon).", "Together these used 3.2 vCPU-hours."]}}